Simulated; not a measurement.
{"formula": "SrGaSbO5", "space_group": "C2/c", "property": "relaxed structure and formation energy", "method": {"name": "r²SCAN", "program": "dft", "known_error": "On oxides and halides in our tests, it missed measured formation enthalpies by 0.07 eV per atom and volumes by 1% on average. Its competing phases and elements may have used one too. Put on one zero, their energies agreed within 0.13 meV per atom in nine of ten, but about one magnetic run in fifty ended in another state."}, "notes": ["A learned potential took the relaxation's first steps, and DFT finished it. No distortion of lower symmetry was looked for, except any that an order of spins or orbitals brings, so the crystal may be unstable against one.", "The values with spin–orbit coupling rest on a further run, with no atom moved. All the others leave it out.", "The hull is built from a list of measured and predicted phases of these elements, in the same method. Most of those were relaxed by a learned potential and then loosely by DFT, which in a few left the potential's cell as it was.", "A label such as O1 counts that element's sites, in the structure's order.", "Our list of phases has no other structure of this formula, so none was compared.", "The gap in r²SCAN is typically 20 to 30% too narrow, by our tests."], "caution": "Some of these results are doubtful; see the notes after them.", "structure": {"cell": {"a": 6.868, "b": 9.275, "c": 7.376, "beta": 113.97}, "sites": [["Sr", "4e", 0, 0.3346, 0.25], ["Ga", "4e", 0, 0.6893, 0.25], ["Sb", "4a", 0, 0, 0], ["O", "4e", 0, 0.0699, 0.25], ["O", "8f", 0.0993, 0.1987, 0.5994], ["O", "8f", 0.1979, 0.4389, 0.9188]], "relaxed_in": "r²SCAN", "before_relaxation": {"source": "a calculated one from the Alexandria database", "space_group": "C2/c", "cell": {"a": 6.984, "b": 9.384, "c": 7.486, "beta": 114.56}, "sites": [["Sr", "4e", 0, 0.334, 0.25], ["Ga", "4e", 0, 0.6898, 0.25], ["Sb", "4a", 0, 0, 0], ["O", "4e", 0, 0.071, 0.25], ["O", "8f", 0.099, 0.1996, 0.5991], ["O", "8f", 0.1973, 0.4407, 0.9167]]}}, "values": {"formation_energy_eV_per_atom": -2.267, "energy_above_hull_meV_per_atom": 0, "cohesive_energy_eV_per_atom": 4.94, "band_gap_eV": 3.05, "gap_is_direct": true, "least_direct_gap_eV": 3.05, "density_g_per_cm3": 5.56, "volume_Å3_per_atom": 13.42, "magnetic_order": "none", "formation_energy_with_spin_orbit_eV_per_atom": -2.261, "band_gap_with_spin_orbit_eV": 3.06, "least_direct_gap_with_spin_orbit_eV": 3.06, "dimensions_of_bonding": 3, "is_polar": false, "nearest_neighbours_Å": {"Ga–O": 1.84, "Sb–O": 1.95, "Sr–O": 2.45}, "neighbours": {"Sr": "9 O (7 at 2.45 to 2.70 and 2 at 3.38 Å) and 1 Ga at 3.29 Å [2 more O at 3.79 Å]", "Ga": "4 O (2 at 1.84 and 2 at 1.85 Å) [GaO₄ tetrahedron, angles 100 to 115°]", "Sb": "6 O (2 at 1.95, 2 at 1.99 and 2 at 2.00 Å) [SbO₆ octahedron, angles 85 to 95°]", "O1": "2 Sb at 1.95 Å (141° apart) and 1 Sr at 2.45 Å", "O2": "1 Ga at 1.84 Å, 1 Sb at 2.00 Å (Ga–O–Sb 126°) and 2 Sr at 2.53 and 2.70 Å", "O3": "1 Ga at 1.85 Å, 1 Sb at 1.99 Å (Ga–O–Sb 141°) and 2 Sr at 2.54 and 3.38 Å"}, "shortest_distances_of_other_pairs_Å": {"Ga–Sb": 3.42, "Sr–Sb": 3.52, "Sb–Sb": 3.69}, "lowest_mixture_of_other_formulas": [{"formula": "Sr2Sb2O7", "space_group": "Imma", "share_of_atoms": 0.688, "formation_energy_eV_per_atom": -2.335, "structure_is_from": "the Materials Project"}, {"formula": "Ga2O3", "space_group": "C2/m", "share_of_atoms": 0.312, "formation_energy_eV_per_atom": -2.087, "structure_is_from": "the Materials Project"}], "energy_above_that_mixture_meV_per_atom": -9}, "notes_on_the_results": {"notes": ["In a separate calculation of its elastic constants at 0 K, a strain lowered the structure's energy, so it came out mechanically unstable. These values are for it undistorted.", "The formation energy is relative to fcc Sr (ferromagnetic in r²SCAN, unlike the real metal; the moments lower it by about 8 meV per atom), α-Ga, rhombohedral Sb and O₂ molecules.", "The relaxed crystal is itself among the listed phases, one from Alexandria.", "No moments survive from a start with parallel spins.", "The band gap is direct, at Γ. The valence bands are as high at a point near k = (0.28, 0, −0.14), to within 0.01 eV. Here k is in the reciprocal axes of the conventional cell."]}, "run_times": {"relaxation_and_ground_state": ["The learned potential PET-MAD, first guess at the structure, which DFT may not use (16 atoms): 12 s on 4 vCPUs (AMD EPYC).", "r²SCAN single point, 2 runs (16 atoms): 10 s (30 k-points) and 18 s (45 k-points, spin-polarised) on 4 vCPUs (AMD EPYC).", "r²SCAN single point (16 atoms, 175 k-points): 9 s on 16 vCPUs (AMD EPYC).", "r²SCAN relaxation (16 atoms, 45 k-points, 5 steps): 8 s on 16 vCPUs (AMD EPYC).", "r²SCAN single point with band energies (16 atoms, 45 k-points, bands at 118 k-points): 13 s on 16 vCPUs (AMD EPYC).", "r²SCAN single point with band energies (16 atoms, 45 k-points, bands at 16 k-points): 14 s on 4 vCPUs (AMD EPYC).", "r²SCAN+SOC single point with band energies (16 atoms, 30 k-points, bands at 11 k-points): 12 s on 16 vCPUs (AMD EPYC).", "Together these used 15 vCPU-minutes."]}}